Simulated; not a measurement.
{"formula": "Co3PtTe8", "space_group": "C2/m", "property": "one free layer's structure and bands, and the energy to peel it off the crystal", "method": {"name": "r²SCAN+rVV10", "program": "dft", "known_error": "In our tests its exfoliation energies lay within the wide scatter of measurements for three crystals and 35% under the one measurement for a fourth, and of gapless layers only graphene has been compared, whose work function it put 0.3 eV too low."}, "notes": ["Energies are for each Å² that the layer has in the crystal.", "The layer's values leave out spin–orbit coupling.", "The shortest contact between the crystal's layers is Te–Te.", "The layer was relaxed with about 14 Å of vacuum between its images, keeping its symmetry, and wasn't tested for distortions or unstable vibrations. Its cell is converged to about 0.3% by its stress, with any steps made between relaxations in fixed cells.", "The space group and the ground state are the bulk crystal's, as are the sizes of the errors in the later notes, though their warnings about the method hold for the layer too."], "caution": "Some of these results are doubtful; see the notes after them.", "values": {"exfoliation_energy_meV_per_Å2": 38.2, "exfoliation_energy_meV_per_atom": 162, "exfoliation_energy_from_a_better_stacking_meV_per_Å2": 38.4, "layer_band_gap_eV": 0.0, "layer_states_at_fermi_level_per_eV_per_atom": 0.49, "layer_work_function_eV": 5.17, "layer_magnetic_order": "none", "layer_thickness_between_outermost_nuclei_Å": 2.95, "layer_strain_when_freed_percent": {"least": -4.6, "greatest": -4.5}, "layer_spacing_in_the_crystal_Å": 5.44, "shortest_contact_between_layers_Å": 3.45}, "structure": {"free_layer": {"layer_group_in_its_standard_setting": "p-3m1", "cell": {"a": 7.329, "b": 7.329, "gamma": 120.0}, "columns": ["element", "x", "y", "height_Å"], "atoms": [["Co", 0.0, 0.5, 0.0], ["Co", 0.5, 0.0, 0.0], ["Co", 0.5, 0.5, 0.0], ["Pt", 0.0, 0.0, 0.0], ["Te", 0.349, 0.1745, -1.476], ["Te", 0.8255, 0.1745, -1.476], ["Te", 0.8255, 0.651, -1.476], ["Te", 0.3333, 0.6667, -1.439], ["Te", 0.6667, 0.3333, 1.439], ["Te", 0.1745, 0.349, 1.476], ["Te", 0.1745, 0.8255, 1.476], ["Te", 0.651, 0.8255, 1.476]], "relaxed_in": "r²SCAN+rVV10"}, "bulk_crystal": {"cell": {"a": 10.89, "b": 7.677, "c": 8.583, "beta": 129.21}, "sites": [["Co", "2a", 0, 0, 0], ["Co", "4f", 0.25, 0.25, 0.5], ["Pt", "2b", 0, 0.5, 0], ["Te", "4i", 0.048, 0, 0.3342], ["Te", "4i", 0.4462, 0, 0.651], ["Te", "8j", 0.2085, 0.2391, 0.1733]], "relaxed_in": "r²SCAN+rVV10", "starting_structure": "a calculated one from the Alexandria database"}}, "ground_state": {"method": "r²SCAN+rVV10", "program": "dft", "energy_above_hull_meV_per_atom": 19, "magnetic_order": "none"}, "notes_on_the_results": {"notes": ["By an estimate from runs of rigid layers, the crystal would gain 0.3 meV/Å² by sliding its layers to another stacking."]}, "run_times": {"this_property": ["r²SCAN+rVV10 single point, 14 runs (12 atoms): from 17 s (64 k-points, cell with vacuum) to 49 s (768 k-points) on 16 vCPUs, summing to 7.1 min.", "r²SCAN+rVV10 single point (12 atoms, 64 k-points, cell with vacuum): 39 s on 4 vCPUs (Intel Xeon).", "r²SCAN+rVV10 relaxation in a fixed cell, 5 runs (12 atoms, 64 k-points, cell with vacuum): from 8 s to 16 s (both of those: 5 steps) on 16 vCPUs, summing to 56 s.", "r²SCAN+rVV10 single point with band energies (12 atoms, 64 k-points, bands at 54 k-points, cell with vacuum): 24 s on 16 vCPUs (Intel Xeon).", "Together these used 2.3 vCPU-hours."]}}